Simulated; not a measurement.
{"formula": "Mg14ZnCoO16", "space_group": "P4/mmm", "property": "lattice thermal conductivity", "of": {"temperature_K": 300}, "method": {"name": "the phonons' Boltzmann equation with three-phonon, four-phonon and isotope scattering but none by spins, and wave-like tunnelling between branches, on forces from r²SCAN+U", "program": "The DFT code, phono3py 4.13 and FourPhonon 1.3, with our own scripts for the force constants", "known_error": "In our test of r²SCAN near 300 K on 44 crystals that are bonded in three dimensions, it lay typically 13% above single crystals' measured values and 50% above polycrystals', and one in ten was off by a factor of 2. None of those was a metal or a magnet, or held hydrogen."}, "notes": ["Mg and Zn are ordered here on sites with like surroundings, over which a real sample may mix them at random. The conductivity is the ordered model's. Scattering by disorder is left out, so the disordered alloy's may be several times lower, above all where it mixes unlike masses.", "The conductivity is a mean over directions, for the perfect lattice as it is at 0 K, whether or not that survives to this temperature.", "The force constants were fitted to the forces in 22 randomly displaced supercells, with Born charges found by perturbation theory with PBEsol+U, on the crystal as relaxed in that, with a U of 3.32 eV on Co.", "The strongest bonds set the cubic forces' share, which says little of a loosely held atom.", "The carriers' medians are weighted by the heat that each mode carries, and that of the free path needn't be the product of the other two. These medians follow whichever modes still carry the heat, so more scattering can raise them.", "Branches are counted from the lowest at each wavevector.", "The phonons' mesh has 225 wavevectors, and a listed mode's share of the heat is that of all its equivalent wavevectors together. The modes nearest Γ also stand for the longer waves that the mesh misses, so their shares, and those of the lowest frequencies, depend on the mesh.", "Tunnelling between branches is in the conductivity, and is left out of the shares of the heat and of the medians.", "This cell is nearly made up of copies of a smaller one, whose branches it folds together, so tunnelling's share isn't settled. In our test, on structures that a learned potential relaxed and with its forces, practically pure MgO, Si and AlN in cells of 16 to 64 atoms got 11 to 25% less conductivity than in their own cells, and up to 22% of it counted as tunnelling, against under 1%.", "An element's sites are numbered in the order in which the structure lists them.", "The heat capacity and the diffusivity too are the vibrations' alone.", "Wavevectors q are in the reciprocal axes of the conventional cell.", "The remaining notes are on the crystal's structure and ground state.", "In our tests on oxides, the gap in r²SCAN with a U missed measured ones by 0.5 eV on average, and was about as often too wide as too narrow.", "r²SCAN+U can choose the wrong magnetic order, or give one to a crystal that really has none."], "structure": {"cell": {"a": 8.426, "c": 4.213}, "sites": [["Mg", "2e", 0, 0.5, 0.5], ["Mg", "4k", 0.25, 0.25, 0.5], ["Mg", "4l", 0.25, 0, 0], ["Mg", "4n", 0.25, 0.5, 0], ["Zn", "1b", 0, 0, 0.5], ["Co", "1d", 0.5, 0.5, 0.5], ["O", "1a", 0, 0, 0], ["O", "1c", 0.5, 0.5, 0], ["O", "2f", 0, 0.5, 0], ["O", "4j", 0.25, 0.25, 0], ["O", "4m", 0.2528, 0, 0.5], ["O", "4o", 0.2472, 0.5, 0.5]], "relaxed_in": "r²SCAN+U (U = 2.3 eV on Co)", "starting_structure": "a calculated one from the Materials Project"}, "values": {"conductivity_W_per_m_K": 27, "conductivity_by_axis_W_per_m_K": {"a": 26, "b": 26, "c": 28}, "isotopically_pure_conductivity_W_per_m_K": 28, "conductivity_in_100_nm_grains_W_per_m_K": 12, "conductivity_by_axis_within_one_100_nm_grain_W_per_m_K": {"a": 11, "b": 11, "c": 13}, "frequency_below_which_heat_is_carried_in_100_nm_grains_cm-1": {"50%": 220, "90%": 429}, "percent_of_heat_by_the_lowest_three_branches_in_100_nm_grains": 40, "lattice_thermal_diffusivity_mm2_per_s": 8.0, "isochoric_heat_capacity_MJ_per_m3_K": 3.32, "heat_carriers": {"median_free_path_nm": 190, "median_speed_km_per_s": 5.8, "median_lifetime_ps": 36, "percent_of_heat_capacity_that_carries_half_the_heat": 0.2}, "frequency_below_which_heat_is_carried_cm-1": {"50%": 71, "90%": 342}, "percent_of_heat_by_frequency_cm-1": {"0 to 50": 23, "50 to 100": 34, "100 to 150": 18, "150 to 200": 3, "200 to 250": 4, "250 to 300": 5, "300 to 350": 5, "350 to 400": 3, "400 to 450": 3, "over 450": 3}, "percent_of_heat_by_branch": {"1": 23, "2": 41, "3": 9, "4": 2, "5": 1, "6": 0, "7 to 96": 24}, "modes_that_carry_the_most_heat": [{"branch": 2, "at": "q = (1/5, 0, 0)", "equivalent_wavevectors": 4, "frequency_cm-1": 47, "speed_km_per_s": 5.9, "lifetime_ps": 200, "percent_of_heat": 11.6}, {"branch": 1, "at": "q = (1/5, 0, 0)", "equivalent_wavevectors": 4, "frequency_cm-1": 47, "speed_km_per_s": 5.8, "lifetime_ps": 190, "percent_of_heat": 11.1}, {"branch": 2, "at": "q = (1/5, 0, 1/9)", "equivalent_wavevectors": 8, "frequency_cm-1": 71, "speed_km_per_s": 5.8, "lifetime_ps": 84, "percent_of_heat": 9.1}, {"branch": 2, "at": "q = (0, 0, 1/9)", "equivalent_wavevectors": 2, "frequency_cm-1": 53, "speed_km_per_s": 5.8, "lifetime_ps": 170, "percent_of_heat": 5.7}, {"branch": 1, "at": "q = (0, 0, 1/9)", "equivalent_wavevectors": 2, "frequency_cm-1": 53, "speed_km_per_s": 5.8, "lifetime_ps": 170, "percent_of_heat": 5.7}, {"branch": 2, "at": "q = (1/5, 1/5, 0)", "equivalent_wavevectors": 4, "frequency_cm-1": 66, "speed_km_per_s": 5.8, "lifetime_ps": 97, "percent_of_heat": 4.9}, {"branch": 3, "at": "q = (1/5, 0, 1/9)", "equivalent_wavevectors": 8, "frequency_cm-1": 108, "speed_km_per_s": 8.5, "lifetime_ps": 11, "percent_of_heat": 2.5}, {"branch": 2, "at": "q = (2/5, 1/5, 0)", "equivalent_wavevectors": 8, "frequency_cm-1": 102, "speed_km_per_s": 5.3, "lifetime_ps": 29, "percent_of_heat": 2.0}], "heat_capacity_weighted_anharmonic_linewidth_percent_of_frequency": 0.94, "cubic_forces_at_classical_thermal_displacements_percent_of_harmonic": 13, "four_phonon_percent_of_heat_carrying_phonons_scattering": 6, "tunnelling_percent_of_conductivity": null}, "ground_state": {"method": "r²SCAN+U", "program": "dft", "energy_above_hull_meV_per_atom": 6, "magnetic_order": "antiferromagnetic"}, "notes_on_the_results": {"notes": ["The forces are those of the antiferromagnetic state that was calculated, at 0 K. Its spins or orbitals then have less symmetry than the crystal, so the fit averages the force constants over their domains, and misses the harmonic forces by 1.4%. Heat that the spins carry is left out, and so is their scattering of phonons. That scattering would lower the lattice's part, above all where the spins are disordered. In our test at 300 K, MnF₂, MnO and MnTe, and NiO and Fe₂O₃ with a U, came out at 0.7 to 1.4 times their measured conductivities, but Cr₂O₃ at 3.4 times.", "The conductivity would be 7% higher without four-phonon scattering, and unchanged in the relaxation-time approximation.", "Our own correction for the longest sound waves, which phono3py's mesh samples poorly, gives 21% of the conductivity.", "The grains' walls are taken to scatter every phonon. The conductivity in grains includes 1.7 W/(m K) of tunnelling, which was calculated again with the walls' scattering added to the modes' widths. The values by axis within one grain include tunnelling.", "Tunnelling isn't calculated again for the mean values without four-phonon scattering and with one isotope of each element, but is held at 1.7 W/(m K).", "By the fitted force constants, the lowest optical mode at Γ is 155 cm⁻¹, moving the atoms mostly along c, with 61% of its kinetic energy on Zn and 21% on Co; and the lowest mode of the waves that double the cell, at X, is 110 cm⁻¹, moving the atoms mostly perpendicular to c, with 40% of its kinetic energy on Mg (17% on Mg3 and 12% on Mg2), 34% on Zn and 27% on O (11% on O5). A mode can be low because its atoms are heavy, so these shares needn't show which atom is held most loosely.", "A separate calculation of its harmonic spectrum, by frozen waves, found no imaginary mode at its own wavevectors."]}, "run_times": {"this_property": ["Drawing of randomly displaced supercells: 6 s on 4 vCPUs (Intel Xeon).", "r²SCAN+U single point, 26 runs (spin-polarised): from 41 s (256 atoms, 1 k-point) to 14 min (320 atoms, 2 k-points) on 16 vCPUs, summing to 89 min.", "PBEsol+U single point, 2 runs (64 atoms, 3×3×3 k-mesh, spin-polarised): 12 to 32 s each on 16 vCPUs.", "PBEsol+U search for the lowest filling of the orbitals (64 atoms, 8 k-points, spin-polarised, light settings): 2.1 min on 16 vCPUs (AMD EPYC).", "PBEsol+U relaxation, 2 runs (64 atoms, spin-polarised): 40 s (72 k-points, 2 steps) and 57 s (3×3×3 k-mesh, 6 steps) on 16 vCPUs (AMD EPYC).", "PBEsol+U single point with band energies, 2 runs (64 atoms, 72 k-points, spin-polarised): 2.0 min (bands at 107 k-points) and 2.5 min (bands at 67 k-points) on 16 vCPUs (Intel Xeon).", "PBEsol+U DFPT permittivity and Born charges with their ground state (64 atoms, 36 k-points, further k-points of its own for the field's response, spin-polarised): 12 min on 16 vCPUs (AMD EPYC).", "phono3py and FourPhonon, phonon Boltzmann transport with three-phonon scattering and randomly sampled four-phonon processes, after a fit of force constants to given forces (32 atoms, 225 three-phonon q-points): 5.0 min on 16 vCPUs (AMD EPYC).", "Together these used 31 vCPU-hours."]}}